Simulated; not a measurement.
{"formula": "InGa2Al", "space_group": "Pmmm", "property": "plasma frequency and Fermi velocity", "method": {"name": "r²SCAN", "program": "The DFT code and BoltzTraP2 26.3.1", "known_error": "In our tests on 28 metals, its plasma frequencies missed the measured ones by 13% in the median and were mostly too high, most of all in the magnets Fe and FeSn, at 1.7 and 2.6 times the measured."}, "notes": ["BoltzTraP2 interpolated the bands from 7560 irreducible k-points. The sums over the Fermi surface are at 300 K, without spin–orbit coupling. The plasma frequency is Drude's, unscreened. All electrons are taken to have one mean free path λ, which isn't calculated. Correlations that make electrons heavier are left out."], "structure": {"cell": {"a": 2.92, "b": 3.115, "c": 8.682}, "sites": [["In", "1a", 0, 0, 0], ["Ga", "2r", 0, 0.5, 0.2913], ["Al", "1d", 0.5, 0, 0.5]], "relaxed_in": "r²SCAN", "starting_structure": "a calculated one from the Alexandria database"}, "values": {"plasma_frequency_eV": 9.59, "rms_fermi_velocity_1e5_m_per_s": 13.3, "resistivity_times_mean_free_path_1e-16_ohm_m2": 7.57, "lowest_plasma_frequency_eV": 9.34, "highest_plasma_frequency_eV": 10.06, "resistivity_times_mean_free_path_along_best_axis_1e-16_ohm_m2": 6.89, "resistivity_times_mean_free_path_along_worst_axis_1e-16_ohm_m2": 8.06}, "ground_state": {"method": "r²SCAN", "program": "dft", "energy_above_hull_meV_per_atom": 79, "magnetic_order": "none"}, "notes_on_the_results": {"notes": ["The plasma frequency is 10.06 eV along b, 9.35 along a and 9.34 along c, with a root mean square of 9.59. On their own k-mesh, these sums have 0.40 states per eV and atom at the Fermi level.", "The resistivity times λ is 6.89 × 10⁻¹⁶ Ω m² along b, 7.86 along a and 8.06 along c, with a harmonic mean of 7.57."]}, "run_times": {"this_property": ["r²SCAN single point with band energies, 6 runs (4 atoms, 540 k-points): from 11 s (bands at 168 k-points) to 14 s (bands at 320 k-points) on 4 vCPUs (AMD EPYC), summing to 75 s.", "r²SCAN single point with band energies, 5 runs (4 atoms, 540 k-points): from 7 s (bands at 1,100 k-points) to 16 s (bands at 2,520 k-points) on 16 vCPUs (AMD EPYC), summing to 58 s.", "BoltzTraP2, band interpolation and Boltzmann transport, 4 runs (4 atoms): from 12 s (6 bands, 441 irreducible k-points) to 62 s (6 bands, 2,886 irreducible k-points) on 4 vCPUs, summing to 1.8 min.", "BoltzTraP2, band interpolation and Boltzmann transport (4 atoms, 6 bands, 7,560 irreducible k-points): 6.0 min on 32 vCPUs (AMD EPYC).", "Together these used 3.7 vCPU-hours."]}}